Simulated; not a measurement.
{"formula": "SrCaZnSi3", "space_group": "Fmmm", "property": "plasma frequency and Fermi velocity", "method": {"name": "r²SCAN", "program": "The DFT code and BoltzTraP2 26.3.1", "known_error": "In our tests on 28 metals, its plasma frequencies missed the measured ones by 13% in the median and were mostly too high, most of all in the magnets Fe and FeSn, at 1.7 and 2.6 times the measured."}, "notes": ["BoltzTraP2 interpolated the bands from 592 irreducible k-points. The sums over the Fermi surface are at 300 K, without spin–orbit coupling. The plasma frequency is Drude's, unscreened. All electrons are taken to have one mean free path λ, which isn't calculated. Correlations that make electrons heavier are left out."], "values": {"plasma_frequency_eV": 3.35, "rms_fermi_velocity_1e5_m_per_s": 4.98, "resistivity_times_mean_free_path_1e-16_ohm_m2": 23.6, "lowest_plasma_frequency_eV": 2.19, "highest_plasma_frequency_eV": 4.07, "resistivity_times_mean_free_path_along_best_axis_1e-16_ohm_m2": 17.0, "resistivity_times_mean_free_path_along_worst_axis_1e-16_ohm_m2": 45.1}, "structure": {"cell": {"a": 8.182, "b": 9.069, "c": 14.193}, "sites": [["Sr", "8f", 0.25, 0.25, 0.25], ["Ca", "8h", 0, 0.2433, 0], ["Zn", "8i", 0, 0, 0.3347], ["Si", "8i", 0, 0, 0.1644], ["Si", "16n", 0.249, 0, 0.4179]], "relaxed_in": "r²SCAN", "starting_structure": "a calculated one, made by putting other elements into a structure from the Materials Project or the Crystallography Open Database and relaxing it with the learned potential PET-OMat"}, "ground_state": {"method": "r²SCAN", "program": "dft", "energy_above_hull_meV_per_atom": 10, "magnetic_order": "none"}, "notes_on_the_results": {"notes": ["The plasma frequency is 4.07 eV along a, 3.49 along c and 2.19 along b, with a root mean square of 3.35. On their own k-mesh, these sums have 0.38 states per eV and atom at the Fermi level.", "The resistivity times λ is 17.0 × 10⁻¹⁶ Ω m² along a, 21.6 along c and 45.1 along b, with a harmonic mean of 23.6.", "The remaining notes are on the crystal's structure and ground state.", "The crystal's relaxation began in space group C2/m with 12 atoms in the primitive cell, and ended within 0.03 Å of the higher symmetry of space group Fmmm."]}, "run_times": {"this_property": ["r²SCAN single point with band energies, 5 runs (12 atoms, 175 k-points): from 12 s (bands at 89 k-points) to 27 s (bands at 592 k-points) on 16 vCPUs (AMD EPYC), summing to 1.8 min.", "BoltzTraP2, band interpolation and Boltzmann transport, 3 runs (12 atoms, 6 bands): from 3 s (89 irreducible k-points) to 4 s (592 irreducible k-points) on 4 vCPUs (Intel Xeon), summing to 11 s.", "Together these used 30 vCPU-minutes."]}}